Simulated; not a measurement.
{"formula": "Y4PdIn3", "space_group": "P4/mmm", "property": "relaxed structure and formation energy", "method": {"name": "r²SCAN", "program": "dft", "known_error": "On alloys and other crystals with few anions or none in our tests, it missed measured formation enthalpies by 0.05 eV per atom and volumes by 1.5% on average. Its competing phases and elements may have used any of our builds. Put on one zero, their energies agreed within 0.13 meV per atom in nine of ten, but about one magnetic run in fifty ended in another state."}, "notes": ["A learned potential took the relaxation's first steps, and DFT finished it. No distortion of lower symmetry was looked for, except any that an order of spins or orbitals brings, so the crystal may be unstable against one.", "The hull is built from a list of measured and predicted phases of these elements, in the same method. Most of those were relaxed by a learned potential and then loosely by DFT, which in a few left the potential's cell as it was.", "In our tests the cohesive energies of 22 transition metals missed by 0.4 eV per atom on average, and a compound carries its elements' errors in proportion.", "The states at the Fermi level are averaged over about 0.1 eV.", "A label such as Y1 counts that element's sites, in the structure's order.", "The formation energy is relative to hcp Y (ferromagnetic in r²SCAN, unlike the real metal; the moments lower that metal by about 40 meV per Y atom), fcc Pd (ferromagnetic in r²SCAN, unlike the real metal; the moments lower that metal by about 10 meV per Pd atom) and tetragonal In.", "Our list of phases has no other structure of this formula, so none was compared."], "caution": "Some of these results are doubtful; see the notes after them.", "values": {"formation_energy_eV_per_atom": -0.684, "energy_above_hull_meV_per_atom": 51, "cohesive_energy_eV_per_atom": 4.16, "band_gap_eV": 0.0, "states_at_fermi_level_per_eV_per_atom": 0.5, "unenhanced_sommerfeld_coefficient_mJ_per_K2_per_mol_of_atoms": 1.18, "density_g_per_cm3": 6.63, "volume_Å3_per_atom": 25.25, "magnetic_order": "antiferromagnetic", "kind_of_order_is_decided_in_this_method": false, "net_moment_μB_per_formula_unit": 0.0, "dimensions_of_bonding": 3, "is_polar": false, "nearest_neighbours_Å": {"Y–Pd": 3.03, "Y–In": 3.27}, "neighbours": {"Y1": "4 Pd at 3.03 Å, 4 In at 3.29 Å and 5 Y (1 at 3.42 and 4 at 3.53 Å)", "Y2": "8 In (4 at 3.27 and 4 at 3.29 Å) and 4 Y at 3.53 Å [cuboctahedron]", "Pd": "8 Y at 3.03 Å and 4 Pd at 3.53 Å", "In1": "8 Y at 3.29 Å and 4 In at 3.53 Å [cuboctahedron]", "In2": "8 Y (4 at 3.27 and 4 at 3.29 Å) and 4 In at 3.53 Å"}, "shortest_distances_of_other_pairs_Å": {"Pd–In": 3.86}, "lowest_mixture_of_other_formulas": [{"formula": "Y11Pd4In9", "space_group": "Cmmm", "share_of_atoms": 0.692, "formation_energy_eV_per_atom": -0.788, "structure_is_by_analogy": true}, {"formula": "Y3In2", "space_group": "I4/mcm", "share_of_atoms": 0.288, "formation_energy_eV_per_atom": -0.592, "structure_is_by_analogy": true}, {"formula": "YPd", "space_group": "Cmcm", "share_of_atoms": 0.019, "formation_energy_eV_per_atom": -0.921, "structure_is_from": "the Materials Project"}], "energy_above_that_mixture_meV_per_atom": 51}, "structure": {"cell": {"a": 3.528, "c": 16.231}, "sites": [["Y", "2g", 0, 0, 0.1055], ["Y", "2g", 0, 0, 0.368], ["Pd", "1c", 0.5, 0.5, 0], ["In", "1d", 0.5, 0.5, 0.5], ["In", "2h", 0.5, 0.5, 0.2378]], "relaxed_in": "r²SCAN", "before_relaxation": {"source": "a calculated one from the Alexandria database", "space_group": "P4/mmm", "cell": {"a": 3.59, "c": 15.803}, "sites": [["Y", "2g", 0, 0, 0.1077], ["Y", "2g", 0, 0, 0.3688], ["Pd", "1c", 0.5, 0.5, 0], ["In", "1d", 0.5, 0.5, 0.5], ["In", "2h", 0.5, 0.5, 0.2393]]}}, "notes_on_the_results": {"notes": ["The magnetic order is undecided, since the lowest states are too close to rank with confidence. Only some starts reach its moments, and DFT often gives such a metal moments that the real one lacks, so this one's may not be real."]}, "run_times": {"relaxation_and_ground_state": ["The learned potential PET-MAD, first guess at the structure, which DFT may not use (8 atoms): 16 s on 4 vCPUs (AMD EPYC).", "r²SCAN single point, 16 runs: from 11 s (8 atoms, 196 k-points, light settings) to 80 s (16 atoms, 100 k-points, spin-polarised, light settings) on 4 vCPUs (AMD EPYC), summing to 9.4 min.", "r²SCAN single point, 5 runs (16 atoms, spin-polarised): from 14 s to 19 s (both of those: 128 k-points, light settings) on 16 vCPUs (AMD EPYC), summing to 83 s.", "r²SCAN relaxation, 2 runs (8 atoms, 256 k-points): 9 s (4 steps) and 18 s (spin-polarised, 5 steps) on 16 vCPUs (AMD EPYC).", "r²SCAN single point with band energies (8 atoms, 484 k-points, bands at 130 k-points, spin-polarised): 32 s on 16 vCPUs (AMD EPYC).", "Together these used 76 vCPU-minutes."]}}